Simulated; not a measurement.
{"formula": "Ba4OCl6", "space_group": "P6_3mc", "property": "dielectric response", "method": {"name": "r²SCAN perturbation theory for the field, and r²SCAN+rVV10 finite displacements for the vibrations, at 0 K", "program": "dft", "known_error": "In our tests against measurements, in r²SCAN, electronic permittivities of main-group and closed-shell compounds were typically 4% too high (65 crystals), and static ones under 20 were 4% off (85, mostly measured at room temperature)."}, "notes": ["The indices and the reflectance, at normal incidence, hold well below the gap and above the vibrations, and the polarisability is by Clausius and Mossotti's relation. A single permittivity is a mean over directions, and the single index and the reflectance follow from the mean electronic permittivity. The principal indices are listed lowest first, and the birefringence is their spread.", "Tensors have x along a and y in the plane of a and b, and a Born tensor is that of the atom at its site's listed position, with a row for each direction of the field. An element's sites are numbered in the structure's order.", "The listed frequencies are harmonic, at Γ and transverse, with each degenerate set given once. Stability away from Γ wasn't calculated.", "The static permittivity is for a cell that keeps its shape, so it leaves out any part from a piezoelectric strain.", "The remaining notes are on the crystal's structure and ground state.", "The gap of a halide in r²SCAN+rVV10 is typically 25 to 35% too narrow, by our tests."], "values": {"static_permittivity": 7.65, "electronic_permittivity": 3.0, "ionic_permittivity": 4.65, "refractive_index": 1.73, "principal_refractive_indices": [1.731, 1.731, 1.735], "birefringence": 0.005, "reflectance_below_the_gap": 0.072, "electronic_polarisability_Å3_per_formula_unit": 30.8, "static_permittivity_tensor": [[7.4, 0, 0], [0, 7.4, 0], [0, 0, 8.14]], "electronic_permittivity_tensor": [[2.99, 0, 0], [0, 2.99, 0], [0, 0, 3.01]], "born_charges_e": [{"site": "Ba1", "mean": 2.56, "tensor": [[2.32, 0, 0], [0, 2.32, 0], [0, 0, 3.06]]}, {"site": "Ba2", "mean": 2.58, "tensor": [[2.67, -0.03, -0.19], [-0.03, 2.63, 0.11], [-0.2, 0.12, 2.44]]}, {"site": "O", "mean": -2.52, "tensor": [[-2.51, 0, 0], [0, -2.51, 0], [0, 0, -2.56]]}, {"site": "Cl1", "mean": -1.29, "tensor": [[-1.2, -0.23, -0.12], [-0.23, -1.47, 0.07], [-0.12, 0.07, -1.2]]}, {"site": "Cl2", "mean": -1.3, "tensor": [[-1.32, 0.12, -0.07], [0.12, -1.19, 0.04], [-0.05, 0.03, -1.41]]}], "infrared_active_frequencies_cm-1": [63, 80, 99, 103, 106, 109, 129, 136, 137, 142, 149, 155, 158, 160, 197, 313, 339], "permittivity_that_each_adds": [0.0, 0.01, 0.17, 0.04, 0.4, 0.18, 1.25, 0.26, 0.47, 0.84, 0.02, 0.12, 0.06, 0.0, 0.26, 0.21, 0.34], "other_optical_frequencies_cm-1": [46, 60, 60, 63, 66, 71, 98, 99, 106, 115, 118, 129, 133, 134, 138, 144, 146, 161, 172, 187, 188, 190, 195, 318, 341], "highest_polar_longitudinal_frequency_cm-1": 374}, "structure": {"cell": {"a": 9.968, "c": 7.487}, "sites": [["Ba", "2b", "1/3", "2/3", 0], ["Ba", "6c", 0.1955, 0.8045, 0.4349], ["O", "2b", "1/3", "2/3", 0.3333], ["Cl", "6c", 0.1448, 0.8552, 0.0325], ["Cl", "6c", 0.4716, 0.5284, 0.7199]], "relaxed_in": "r²SCAN+rVV10", "starting_structure": "a measured one from the Crystallography Open Database"}, "ground_state": {"method": "r²SCAN+rVV10", "program": "dft", "energy_above_hull_meV_per_atom": 0, "magnetic_order": "none"}, "notes_on_the_results": {"notes": ["Of the 4.65 that the ions add to the mean permittivity, 1.25 comes from the vibration at 129 cm⁻¹ (kinetic energy 83% Cl and 17% Ba), 0.84 from that at 142 cm⁻¹ (77% Cl and 22% Ba) and 0.47 from that at 137 cm⁻¹ (81% Cl and 19% Ba). The lowest vibration that adds 0.1 or more is at 99 cm⁻¹ (75% Cl and 24% Ba), and adds 0.17. The polar vibrations' mean frequency, weighted by what each adds and taken over inverse squares, is 137 cm⁻¹.", "The lowest optical vibration's kinetic energy is 77% Ba and 23% Cl, and the highest one's 94% O."]}, "run_times": {"this_property": ["r²SCAN+rVV10 finite-difference Γ-point phonons with their ground state (22 atoms, 3×3×3 k-mesh): 2.2 min on 16 vCPUs (AMD EPYC).", "r²SCAN DFPT permittivity and Born charges with their ground state (22 atoms, 3×3×3 k-mesh, further k-points of its own for the field's response): 21 s on 16 vCPUs (AMD EPYC).", "Together these used 41 vCPU-minutes."]}}